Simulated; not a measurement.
{"title": "Diffusion of W through Al, by vacancies", "series": ["Guests in Al, on the host's site", "W in elemental metals, on the host's site"], "method": "Plane-wave PAW DFT in our DFT code, in a neutral periodic cell of the ideal crystal, of fixed size, at 0 K, with no zero-point energy or spin–orbit coupling. The learned potential PET-MAD-S 1.6 proposed starting structures, and gives none of the values. r²SCAN relaxed them with quicker settings: a 2×2×2 k-mesh, a smearing of 0.2 eV, coarser grids, larger cores for a host's late metals, and plane waves that fade out around 390 eV. r²SCAN's energies are single points at those structures, on a 9×9×9 mesh (interpolated from a coarser one) with that cutoff at 390 eV and a search for lower electronic and magnetic states, and are extrapolated from a smearing of 0.1 eV to none. PBEsol, RPBE and optB86b-vdW gave single points on the coarse mesh, with spin only where r²SCAN has moments and with those structures stretched to each one's own lattice, and take r²SCAN's correction for the mesh.", "search": "The potential found 3 forms and tried 43 paths between them. r²SCAN then made 6 relaxations, screened the saddles that could matter by single points, and made 4 climbing-image elastic bands, from bent starts. No saddle's vibrations were calculated. The search allows one vacancy, within 5.1 Å of the guest, and at most one host atom on a wrong site, so it leaves out clusters of vacancies. This is diffusion through the perfect lattice, while in a real film grain boundaries are often much faster.", "definitions": "The migration barrier is the highest saddle of the lowest path found on which the guest can travel without end, over the defect's lowest form. The pair has to travel as a whole, so the vacancy must also get round the guest, or leave it and come back. A binding energy is positive where the two attract. The activation energies are the highest saddle over the lone guest on its site, with and without the cost of making the vacancy, and hold at low temperature while few guests are paired. But where a vacancy costs less than the binding energy, most guests on these sites are paired in equilibrium, so the one with equilibrium vacancies counts from the pair, and equals the migration barrier. Clusters aren't allowed for. A guest that prefers another sort of site has to pay that difference too. A removed host atom joins the host. A relaxation volume is by how much the defect would swell a free crystal, and directions are on the conventional cell's three axes.", "known_errors": "Against measurements, the main method's activation energies were 7% off on average (0.23 eV, and at worst 32% too low, for Pt in Pt) for self-diffusion in 9 metals, and 6% off on average (0.22 eV, and at worst 17% too high, for Al in Zr) for 14 solutes in Ni, W, Ti and Zr. Differences between guests in one host were off by 0.28 eV, which is 74% of their mean size, and 10 of the 11 over 0.3 eV had the right sign. That misses our mark for the differences. The barrier wasn't checked apart from the other terms. In tests, a final mesh 1.6 times as dense moved 9 barriers by 0.01 eV on average (0.4% of their size, and 0.03 eV at most), and 21 vacancies' formation energies by 0.03 eV on average (1.4% of their size, and 0.13 eV at most). Cells of twice the size moved 14 barriers by 0.09 eV on average (3.0% of their size, and 0.39 eV at most), and 12 vacancies' formation energies by 0.07 eV on average (2.3% of their size, and 0.29 eV at most). VASP in our DFT code's place moved 7 barriers by 0.01 eV on average (0.3% of their size, and 0.02 eV at most), and 4 vacancies' formation energies by 0.01 eV on average (0.3% of their size, and 0.02 eV at most). The search can miss a lower path or form. Of 53 routes that a test searched again, twice as hard and with other potentials, 4 ended with a saddle or a resting form over 0.1 eV lower, and 2 with one that much higher, by up to 23% of the barrier. Binding energies are less sure in proportion. The denser mesh moved 7 of them by 0.03 eV on average (9% of their size, and 0.06 eV at most), and the larger cells moved 10 by 0.04 eV (10%, and 0.14 eV at most).", "host": {"name": "Al", "structure": "face-centred cubic", "space_group": "Fm-3m (225)", "r²SCAN lattice constants, Å": [3.995, 3.995, 3.995], "r²SCAN bulk modulus, GPa": 91, "supercell": "108 sites, at least 11.98 Å from their images"}, "values": {"migration barrier, eV": {"r²SCAN": 2.76, "PBEsol": 2.49, "RPBE": 2.38, "optB86b-vdW": 2.42}, "vacancy's formation energy, eV": {"r²SCAN": 0.73, "PBEsol": 0.69, "RPBE": 0.55, "optB86b-vdW": 0.52}, "activation energy with equilibrium vacancies, eV": {"r²SCAN": 3.43, "PBEsol": 3.15, "RPBE": 2.9, "optB86b-vdW": 2.91}, "binding energy of the lowest pair, eV": {"r²SCAN": 0.06, "PBEsol": 0.04, "RPBE": 0.03, "optB86b-vdW": 0.03}, "activation energy at a fixed concentration of vacancies, eV": {"r²SCAN": 2.7, "PBEsol": 2.46, "RPBE": 2.35, "optB86b-vdW": 2.38}, "r²SCAN binding energy of a pair 4.89 Å apart, eV": -0.05, "the path's highest hop that moves the guest": {"in which": "the guest moves 3.03 Å", "its top over the lowest pair, eV": {"r²SCAN": 2.76, "PBEsol": 2.49, "RPBE": 2.38, "optB86b-vdW": 2.42}}, "directions": "That barrier is for travel in all three dimensions.", "agreement": "r²SCAN, PBEsol, RPBE and optB86b-vdW put the migration barrier from 2.38 to 2.76 eV, a spread of 14% of r²SCAN's value."}, "rates": {"about": "Each is log₁₀ of a rate in s⁻¹, as ν exp(−E/kT) with that functional's energy. ν is 2.7 THz, the frequency in a sine-shaped well of the limiting hop's r²SCAN height, length and mass. That leaves out the entropy and the number of equivalent hops, which can add two or more decades, and an error of 0.1 eV is 0.75 decades at 400 °C.", "one pair's passages over the highest saddle": {"100 °C": {"r²SCAN": -24.8, "PBEsol": -21.3, "RPBE": -19.8, "optB86b-vdW": -20.2}, "400 °C": {"r²SCAN": -8.2, "PBEsol": -6.2, "RPBE": -5.4, "optB86b-vdW": -5.7}, "800 °C": {"r²SCAN": -0.5, "PBEsol": 0.7, "RPBE": 1.2, "optB86b-vdW": 1.1}}, "one guest atom's, with equilibrium vacancies": {"100 °C": {"r²SCAN": -33.9, "PBEsol": -30.1, "RPBE": -26.7, "optB86b-vdW": -26.8}, "400 °C": {"r²SCAN": -13.3, "PBEsol": -11.1, "RPBE": -9.3, "optB86b-vdW": -9.3}, "800 °C": {"r²SCAN": -3.7, "PBEsol": -2.3, "RPBE": -1.2, "optB86b-vdW": -1.2}}}, "the lowest form, in r²SCAN": {"form": "The guest is on a site of Al, 0.03 Å from its centre. Empty site: Al (4.0 Å from the guest).", "guest's nearest atoms' distances, Å": {"Al": [2.77, 2.77, 2.77, 2.77, 2.78, 2.78, 2.78, 2.78, 2.79, 2.79, 2.79, 2.79]}, "guest's moment, μB": 0.0, "relaxation volume, Å³": -7.7, "atoms around the guest (x y z from it, Å)": "Al 0.00 1.96 1.95; Al 1.96 0.00 1.95; Al -1.96 0.00 1.95; Al 0.00 -1.96 1.95; Al -1.97 1.97 -0.02; Al 1.97 1.97 -0.02; Al 1.97 -1.97 -0.02; Al -1.97 -1.97 -0.02; Al 0.00 1.96 -1.98; Al 1.96 0.00 -1.98; Al -1.96 0.00 -1.98; Al 0.00 -1.96 -1.98"}, "the highest saddle, in r²SCAN": {"on a hop in which": "the guest moves 3.03 Å", "guest's nearest atoms' distances, Å": {"Al": [2.58, 2.59, 2.6, 2.6, 2.89, 2.89, 2.94, 2.94]}, "guest's Bader charge, e": -2.5, "guest's Bader volume, Å³": 32.8, "guest's moment, μB": 0.0, "relaxation volume, Å³": -6.1, "atoms around the guest (x y z from it, Å)": "Al -0.97 2.18 0.97; Al -0.97 -2.19 0.97; Al 1.01 2.17 -1.01; Al 1.01 -2.17 -1.01; Al -2.77 0.00 0.84; Al -0.84 0.00 2.77; Al 0.88 0.00 -2.80; Al 2.80 0.00 -0.88"}, "path": {"about": "Energies here are r²SCAN's with the quicker settings, over form A, which is the lowest with the final ones. These hops can be repeated without end, and each round advances the guest by 1.41 Å along [1 -1 0] on average.", "forms": {"A": {"energy, eV": 0.0, "form": "The guest is on a site of Al, 0.03 Å from its centre. Empty site: Al (4.0 Å from the guest)."}, "B": {"energy, eV": 0.31, "form": "The guest is on a site of Al, 0.1 Å from its centre. Empty site: Al (2.9 Å from the guest)."}}, "hops": [{"from": "A", "to": "B", "in which": "an atom of Al moves 2.8 Å", "top, eV": 1.01}, {"from": "B", "to": "B", "in which": "the guest moves 3.03 Å", "top, eV": 2.85}, {"from": "B", "to": "A", "in which": "an atom of Al moves 2.8 Å", "top, eV": 1.01}]}, "run_times": ["r²SCAN relaxation of the perfect supercell, in our DFT code (108 atoms): 19 s on 16 vCPUs (AMD EPYC).", "r²SCAN single points at the full cutoff, on the fine mesh with a search for lower electronic states, and on the coarse mesh, in our DFT code, 6 runs (107 to 108 atoms): 16 to 31 s each on one H100.", "single points in PBEsol, RPBE, optB86b-vdW, in our DFT code, 4 runs (107 to 108 atoms): 7 to 16 s each on one H100.", "relaxations of a reference crystal or molecule in each functional, in our DFT code, 4 runs (1 atoms): 4 to 22 s each on 8 vCPUs (AMD EPYC, Intel Xeon).", "a search for forms and paths with the learned potential PET-MAD-S 1.6, which only proposes structures (107 atoms): 793 s on 8 vCPUs (AMD EPYC).", "a stretch of the search for the lowest path, which is many r²SCAN relaxations and elastic bands, in our DFT code (107 atoms): 47 s on one H100.", "a search for single sites' forms with the learned potential PET-MAD-S 1.6, which only proposes structures, 2 runs (107 to 108 atoms): 170 to 176 s each on 4 vCPUs (AMD EPYC).", "r²SCAN relaxations of one site, in our DFT code, 2 runs (107 to 108 atoms): 16 to 64 s each on 8 vCPUs (AMD EPYC, AMD EPYC 9755)."]}